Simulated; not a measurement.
{"formula": "Sr2Pt4In3Sb", "space_group": "P-4m2", "property": "plasma frequency and Fermi velocity", "method": {"name": "r²SCAN", "program": "The DFT code and BoltzTraP2 26.3.1", "known_error": "In our tests on 28 metals, its plasma frequencies missed the measured ones by 13% in the median and were mostly too high, most of all in the magnets Fe and FeSn, at 1.7 and 2.6 times the measured."}, "notes": ["BoltzTraP2 interpolated the bands from 105 irreducible k-points. The sums over the Fermi surface are at 300 K, without spin–orbit coupling. The plasma frequency is Drude's, unscreened. All electrons are taken to have one mean free path λ, which isn't calculated. Correlations that make electrons heavier are left out."], "values": {"plasma_frequency_eV": 4.09, "rms_fermi_velocity_1e5_m_per_s": 6.66, "resistivity_times_mean_free_path_1e-16_ohm_m2": 20.5, "lowest_plasma_frequency_eV": 2.17, "highest_plasma_frequency_eV": 4.76, "resistivity_times_mean_free_path_along_best_axis_1e-16_ohm_m2": 15.2, "resistivity_times_mean_free_path_along_worst_axis_1e-16_ohm_m2": 65.0}, "structure": {"cell": {"a": 4.761, "c": 10.339}, "sites": [["Sr", "2g", 0, 0.5, 0.2371], ["Pt", "1a", 0, 0, 0], ["Pt", "1b", 0.5, 0.5, 0], ["Pt", "2g", 0, 0.5, 0.6214], ["In", "1c", 0.5, 0.5, 0.5], ["In", "2g", 0, 0.5, 0.8787], ["Sb", "1d", 0, 0, 0.5]], "relaxed_in": "r²SCAN", "starting_structure": "a calculated one from the Alexandria database"}, "ground_state": {"method": "r²SCAN", "program": "dft", "energy_above_hull_meV_per_atom": 48, "magnetic_order": "none"}, "notes_on_the_results": {"notes": ["The plasma frequency is 4.76 eV in the ab plane and 2.17 along c, with a root mean square of 4.09. On their own k-mesh, these sums have 0.34 states per eV and atom at the Fermi level.", "The resistivity times λ is 15.2 × 10⁻¹⁶ Ω m² in the ab plane and 65.0 along c, with a harmonic mean of 20.5."]}, "run_times": {"this_property": ["r²SCAN single point with band energies (10 atoms, 192 k-points, bands at 40 k-points): 33 s on 4 vCPUs (AMD EPYC).", "r²SCAN single point with band energies, 2 runs (10 atoms, 192 k-points): 16 s (bands at 105 k-points) and 47 s (bands at 320 k-points) on 16 vCPUs (AMD EPYC).", "BoltzTraP2, band interpolation and Boltzmann transport, 2 runs (10 atoms, 8 bands): 6 s (105 irreducible k-points) and 7 s (40 irreducible k-points) on 4 vCPUs (AMD EPYC).", "Together these used 20 vCPU-minutes."]}}